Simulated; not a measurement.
{"fragment": "CH3C(C)C(CH)CH3", "formula": "C6H7", "face": "Ru(0001)", "about": "Part of a network of reactions for the thermal atomic layer deposition of Ru on itself. The slab was cut from the crystal at rev-vdW-DF2's lattice (a = 2.711, c = 4.276 Å), and is 6.4 Å thick, with its lowest 50% of atoms held. In rev-vdW-DF2's tests of this slab with Cl, CO and an adatom, a finer k-mesh than the energies' moved an energy of adsorption by up to 0.01 eV (0.5%), a wider cell (where the site was the same) by 0.01 eV (0.6%), and more held layers by 0.07 eV (3.3%), where the percentages are of those energies' mean size.", "method": "Plane-wave PAW DFT. rev-vdW-DF2 made the structures and vibrations, from starts that learned potentials proposed, and r²SCAN+rVV10, optB88-vdW and RPBE are single points on those structures. optB88-vdW is close kin to rev-vdW-DF2, so their agreement shows little, and RPBE has no dispersion, so it binds large fragments too weakly. A star marks what is adsorbed. Each fragment is alone in its cell on a clean face, where a film that grows is crowded and rough. Energies are electronic, with no zero-point energy unless they say so. The slab is Ru64, with its lowest 32 atoms held, in a cell of 1.02 nm² by 25 Å, with a dipole correction. Its k-mesh is 2×2 shifted for structures and 3×3 shifted for energies, which are extrapolated from a Gaussian smearing of 0.2 eV. Each energy had a search for lower electronic states. rev-vdW-DF2's also tested for a magnet, and the other methods have spin only where it found one. Free molecules and solids were relaxed in rev-vdW-DF2 too, in cells and meshes of their own, and each method has one cutoff for them and the slab. Atoms count as bonded within 1.22 times the sum of their covalent radii plus 0.1 Å, and hollows of different stacking aren't told apart. Wavenumbers are with the slab held still, so by the reduced mass the stretch of a bond to one of its atoms is too low, by up to about half where that atom is much the lighter.", "search": "The learned potential PET-MAD relaxed 64 starts, which were made by docking it at random sites. It then tried 32 changes to the lowest. Another learned potential relaxed 96 more starts. DFT relaxed 3 of the proposed structures.", "known_errors": ["Against 9 binding energies of H, O and small molecules on Ru, Rh and Ir, derived from measurements, the mean absolute error was 0.33 eV (29% of the mean size) in rev-vdW-DF2, 0.49 (43%) in r²SCAN+rVV10, 0.33 (29%) in optB88-vdW and 0.29 (25%) in RPBE. In rev-vdW-DF2, all of them were too strong. RPBE's error is mostly that of NH₃ and two alkanes, which it binds too weakly or not at all. In rev-vdW-DF2, 7 differences between them of over 0.2 eV (0.61 on average) were 25% off, and 100% had the right sign. So rev-vdW-DF2 missed our pass mark (0.2 eV and 25%, with differences under 50% off and 85% right in sign). Trends between faces are barely tested. No measured case had a halogen, a precursor or a large ligand, or was on Mo or a compound.", "A random 75 early fragments were searched again, about three times as hard and from another seed. In rev-vdW-DF2 that found a state over 0.1 eV lower (3% of a mean formation energy) in 6 of them, by at most 0.8 eV. The larger ones among them had had about 50 to 65 starts on PET-MAD, where later ones have 112."], "first_starts_that_became_something_else_on_PET-MAD": {"CH3CC(CH3)CHC*": 1, "cyclo[C(C)(CH3)C(CH3)CH]*": 1, "cyclo[C(CH3)C(CH3)CCH]*": 1, "[CH3][C]1[CH]2[C][C]12[CH3]*": 1, "others": 1}, "formation_energy_eV": {"reaction": "6 CH4(g) → CH3C(C)C(CH)CH3* + 8.5 H2(g)", "rev-vdW-DF2": 3.81, "r²SCAN+rVV10": 4.29, "optB88-vdW": 3.98, "RPBE": 5.99, "range": "2.18 eV, 48% of their mean size (0.48 eV without RPBE)", "signs": "agree"}, "in_rev-vdW-DF2": {"bonded": "C to 3 Ru (×2); C to 1 Ru (×2)", "bonds_to_the_slab_Å": {"C1–Ru(s)": [1.99, 2.02, 2.08], "C2–Ru(s)": [2.29], "C7–Ru(s)": [2.4], "C8–Ru(s)": [2.06, 2.15, 2.23]}, "own_bonds_Å": {"C1–C2": 1.43, "C2–C3": 1.5, "C2–C7": 1.48, "C7–C8": 1.44, "C8–H9": 1.15, "C7–C10": 1.5}, "bader_charge_e": -0.84, "bader_charges_e": {"C1": -0.49, "C2": -0.06, "C3": 0.04, "C7": -0.04, "C8": -0.41, "C10": 0.03}, "work_function_eV": {"clean": 5.3, "with_it": 4.51}, "d_band_centre_of_the_bonded_atoms_when_clean_eV": -1.46, "largest_move_of_a_slab_atom_Å": 0.12, "wavenumbers_cm-1": "102 114 131 196 227 249 290 292 315 380 464 510 542 566 593 674 742 946 963 980 999 1049 1110 1240 1274 1316 1348 1356 1412 1422 1427 1436 2497 2915 2918 2982 2988 3017 3025", "poses_and_their_eV_above_it_on_the_structures_mesh": [["C to 3 Ru (×2); C to 1 Ru (×2)", 0.0], ["C to 3 Ru (×2); C to 1 Ru (×2)", 0.33], ["C to 3 Ru; C to 1 Ru (×2); C to 2 Ru", 0.43]], "structure_Å": "C1 0.00 0.00 1.29; C2 0.46 1.02 2.18; C3 -0.40 1.67 3.23; H4 -0.18 2.75 3.33; H5 -0.22 1.20 4.22; H6 -1.46 1.56 2.98; C7 1.93 1.07 2.27; C8 2.60 0.04 1.51; H9 3.54 -0.38 2.00; C10 2.61 1.81 3.39; H11 2.36 1.35 4.36; H12 3.70 1.80 3.26; H13 2.28 2.86 3.42; Ru(s) -1.40 -0.77 0.11; Ru(s) 1.40 -0.82 0.08; Ru(s) 0.02 1.66 0.03; Ru(s) 2.71 1.63 0.07; Ru(s) 4.08 -0.75 0.04"}, "run_times": ["a search for a fragment's poses with the learned potential PET-MAD (77 atoms): 273 s on 16 vCPUs (AMD EPYC).", "relaxations with a learned potential, and not DFT (77 atoms): 17 s on one shared H100.", "rev-vdW-DF2 relaxation of a slab, 4 runs (64 to 77 atoms): 29 to 115 s each on 16 vCPUs (AMD EPYC).", "rev-vdW-DF2 single point on a slab, with a search for lower electronic states, 3 runs (64 to 77 atoms): 18 to 319 s each on 16 vCPUs (AMD EPYC).", "r²SCAN+rVV10 single point on a slab, with a search for lower electronic states, 2 runs (64 to 77 atoms): 115 to 136 s each on 16 vCPUs (AMD EPYC).", "optB88-vdW single point on a slab, with a search for lower electronic states, 2 runs (64 to 77 atoms): 35 to 44 s each on 16 vCPUs (AMD EPYC).", "RPBE single point on a slab, with a search for lower electronic states, 2 runs (64 to 77 atoms): 31 to 38 s each on 16 vCPUs (AMD EPYC).", "rev-vdW-DF2 force constants of an adsorbate by finite differences in the DFT code, 3 runs (77 atoms): 303 to 371 s each on 16 vCPUs (AMD EPYC)."]}